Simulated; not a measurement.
{"formula": "NbSi2", "space_group": "P6_422", "property": "electric field gradients and quadrupole couplings", "method": {"name": "r²SCAN", "program": "dft", "known_error": "In our tests on 74 crystals, 83 quadrupole couplings of various elements lay typically 10% from the measured ones, and within 25% four times in five, though small ones can be far off."}, "notes": ["The gradients are for atoms at rest. Vzz is the tensor's principal value of largest size. A coupling is the size of eQVzz/h, for the isotope's tabulated quadrupole moment Q (Stone, IAEA, INDC(NDS)-0833, 2021)."], "caution": "Some of these results are doubtful; see the notes after them.", "values": {"sites": {"Nb": {"Vzz_1e21_V_per_m2": 2.58, "asymmetry": 0.92, "Vzz_axis": "at right angles to c (towards a neighbouring Si)", "isotope": "93Nb", "quadrupole_coupling_size_MHz": 20.0, "highest_NQR_line_MHz": 3.08}, "Si": {"Vzz_1e21_V_per_m2": -2.59, "asymmetry": 0.53}}}, "structure": {"cell": {"a": 4.796, "c": 6.579}, "sites": [["Nb", "3c", 0.5, 0, 0], ["Si", "6i", 0.1584, 0.3168, 0]], "relaxed_in": "r²SCAN", "starting_structure": "a calculated one from the Alexandria database"}, "ground_state": {"method": "r²SCAN", "program": "dft", "energy_above_hull_meV_per_atom": 0, "magnetic_order": "none"}, "notes_on_the_results": {"notes": ["By Löwdin's projections, Nb's d orbitals hold 4.63 electrons, and dxy + dx²−y² − (dxz + dyz)/2 − dz² is +0.11, with z along the axis of Vzz. These counts move charge from anions to cations, so they compare only between sites with like neighbours, and to about 0.03 electron. A positive imbalance makes Vzz more positive, but uneven p orbitals, which aren't counted, often outweigh it.", "At Si, a coarser mesh of k-points may change the gradient by up to a quarter, or by 0.04 × 10²¹ V/m² where it is small.", "Where the asymmetry is near 1, Vzz's sign and axis say little."]}, "run_times": {"this_property": ["r²SCAN single point with electric field gradients (9 atoms, 3,757 k-points): 9 s on 16 vCPUs (AMD EPYC).", "r²SCAN single point with electric field gradients (9 atoms, 1,690 k-points): 17 s on 4 vCPUs (AMD EPYC).", "r²SCAN single point (9 atoms, 968 k-points): 17 s on 4 vCPUs (AMD EPYC).", "Together these used 4.7 vCPU-minutes."]}}